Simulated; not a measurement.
{"step": "SiH2N(CH3)2* → N(CH3)2* + SiH2*", "face": "MnP-type RhSi(011)", "about": "Part of a network of reactions for the thermal atomic layer deposition of RhSi on itself. The slab was cut from the crystal at rev-vdW-DF2's lattice (a = 5.570, b = 3.107, c = 6.393 Å), and is 7.0 Å thick, with its lowest 50% of atoms held and Si outermost. In rev-vdW-DF2 it had the lowest surface energy of 38 endings of 9 low-index faces that aren't polar, each in its smallest cell, at chemical potentials midway between those of the film's equilibria with its two neighbouring solids. In rev-vdW-DF2's tests of this slab with Cl, CO and an adatom, a finer k-mesh than the energies' moved an energy of adsorption by up to 0.02 eV (1.2%), and more held layers by 0.05 eV (3.8%), where the percentages are of those energies' mean size. The film is taken to be this form of the crystal, though it may grow in another, or be amorphous.", "method": "Plane-wave PAW DFT in our DFT code. rev-vdW-DF2 made the structures and vibrations, from starts that learned potentials proposed, and r²SCAN+rVV10, optB88-vdW and RPBE are single points on those structures. optB88-vdW is close kin to rev-vdW-DF2, so their agreement shows little, and RPBE has no dispersion, so it binds large fragments too weakly. A star marks what is adsorbed. Each fragment is alone in its cell on a clean face, where a film that grows is crowded and rough. Energies are electronic, with no zero-point energy unless they say so. The slab is Rh48Si48, with its lowest 48 atoms held, in a cell of 1.58 nm² by 25 Å, with a dipole correction. Its k-mesh is 2×2 shifted for structures and 2×2 shifted for energies, which are extrapolated from a Gaussian smearing of 0.2 eV. Each energy had a search for lower electronic states. rev-vdW-DF2's also tested for a magnet, and the other methods have spin only where it found one. Wavenumbers are with the slab held still, so by the reduced mass the stretch of a bond to one of its atoms is too low, by up to about half where that atom is much the lighter. Reactants and products are each at their lowest found, and apart, from runs that aren't among those timed here. Atoms count as bonded within 1.22 times the sum of their covalent radii plus 0.1 Å, and hollows of different stacking aren't told apart.", "search": "The learned potential PET-MAD began 18 scans and 40 guesses with the bonds half made, and refined the lowest, which it also tried at 24 other places. Another learned potential climbed from 32 copies of the lowest tops. DFT tried 4 of the lowest paths, and a lower one may exist. Moves between sites and conformers are taken to be faster than the step. One calculator jumped between all these structures, which is the likely cause of any warning on its trajectory's energy.", "known_errors": ["Against 15 barriers of small molecules on Ru, Rh, Ir and NiAl, derived from measurements (three are those of functionals that match molecular beams, one of them RPBE), the mean absolute error was 0.41 eV (46% of the mean size) in rev-vdW-DF2, 0.50 (55%) in r²SCAN+rVV10, 0.35 (39%) in optB88-vdW and 0.16 (18%) in RPBE. On average rev-vdW-DF2 put the 7 from the gas 0.56 eV (77%) too low, the 5 splittings on the surface 0.29 eV (31%) too low and the 3 recombinations 0.28 eV (22%) too high. In rev-vdW-DF2, 29 differences between them of over 0.2 eV (0.87 on average) were 58% off, and 86% had the right sign. So rev-vdW-DF2 missed our pass mark (0.2 eV and 25%, with differences under 50% off and 85% right in sign). RPBE met it. Trends between faces are barely tested. No measured case had a halogen, a precursor or a large ligand, or was on Mo or a silicide.", "A random 162 steps were searched again on PET-MAD alone, about three times as hard and from another seed. In rev-vdW-DF2 its top was over 0.1 eV lower (about 14% of a typical barrier) in 24, and that much higher in 11. Only 10 of the lower ones were converged saddles that lead to the products, and those were at most 0.5 eV lower.", "As a test of the program alone, VASP made r²SCAN+rVV10 single points on the same structures for 1099 steps of smaller fragments without spin. Its barriers differed from our DFT code's by a mean 0.004 eV (0.6% of their mean size), and by at most 0.03."], "outcome": "The top is a saddle that was converged on DFT's forces, with a negative curvature along its mode. DFT relaxations from its two sides gave the structures before and after it. Those could stop at 0.05 eV/Å, so either may be a shelf and no true minimum.", "top_above_the_reactants_eV": {"rev-vdW-DF2": 0.58, "r²SCAN+rVV10": 0.67, "optB88-vdW": 0.55, "RPBE": 0.51, "range": "0.16 eV, 28% of their mean size (0.12 eV without RPBE)"}, "reaction_energy_eV": {"rev-vdW-DF2": 0.59, "r²SCAN+rVV10": 0.66, "optB88-vdW": 0.52, "RPBE": 0.36, "range": "0.30 eV, 56% of their mean size (0.14 eV without RPBE)", "signs": "agree"}, "rates": {"about": "By transition-state theory, at kT/h over the highest in free energy of the top and the two sides, with no tunnelling, diffusion or count of equivalent paths. Where two fragments meet, a constant is per site, and is to be multiplied by both coverages. The adsorbate's atoms vibrate harmonically on a rigid slab, with imaginary modes and those under 50 cm⁻¹ raised to that, which understates the entropy of what is loosely bound.", "°C": [200, 300, 400], "forward": {"rev-vdW-DF2_zero_point_change_to_the_top_eV": -0.04, "rev-vdW-DF2_prefactor_over_the_top_at_300_°C_per_s": "2.4e+13", "log10_rate_constant_per_s": {"rev-vdW-DF2": [7.6, 8.6, 9.4], "r²SCAN+rVV10": [6.6, 7.8, 8.7], "optB88-vdW": [7.9, 8.9, 9.6], "RPBE": [8.3, 9.3, 9.9], "range": [1.7, 1.5, 1.2], "range_without_RPBE": [1.3, 1.1, 0.9]}}, "backward": {"rev-vdW-DF2_zero_point_change_to_the_top_eV": 0.02, "rev-vdW-DF2_prefactor_over_the_top_at_300_°C_per_s": "3.6e+11", "log10_rate_constant_per_s": {"rev-vdW-DF2": [11.4, 11.4, 11.4], "r²SCAN+rVV10": [11.2, 11.3, 11.3], "optB88-vdW": [11.1, 11.2, 11.2], "RPBE": [9.8, 10.1, 10.3], "range": [1.6, 1.3, 1.1], "range_without_RPBE": [0.3, 0.2, 0.2]}}}, "in_rev-vdW-DF2": {"apart": {"SiH2N(CH3)2*": "N to 1 Si; Si to 2 Rh and 1 Si; H to 1 Rh", "N(CH3)2*": "N to 1 Si", "SiH2*": "Si to 2 Rh"}, "along_the_path": {"before": {"eV_against_the_top_on_the_structures_mesh": -0.29, "parting_N5–Si10_Å": 1.95, "bonded": "N to 1 Si; Si to 1 Rh and 1 Si"}, "top": {"eV_against_the_top_on_the_structures_mesh": 0.0, "parting_N5–Si10_Å": 2.64, "bonded": "N to 1 Si; Si to 2 Rh"}, "after": {"eV_against_the_top_on_the_structures_mesh": -0.12, "parting_N5–Si10_Å": 3.65, "bonded": "N to 1 Si; Si to 2 Rh"}}, "at_the_top": {"bonds_to_the_slab_Å": {"N5–Si(s)": [1.81], "Si10–Rh(s)": [2.31, 2.59]}, "own_bonds_Å": {"C1–N5": 1.47, "N5–C6": 1.47, "Si10–H11": 1.5, "Si10–H12": 1.5}, "bader_charge_e": -0.14, "bader_charges_e": {"C1": 0.32, "N5": -1.36, "C6": 0.32, "Si10": 1.81}, "work_function_eV": {"clean": 4.84, "with_it": 4.42}, "d_band_centre_of_the_bonded_atoms_when_clean_eV": -2.06, "largest_move_of_a_slab_atom_Å": 0.25, "wavenumbers_cm-1": "132i 91 97 104 156 202 224 284 287 304 344 487 504 561 687 904 912 1024 1069 1120 1128 1216 1380 1404 1413 1430 1432 1449 2071 2110 2892 2898 2948 2962 2976 3003", "structure_Å": "C1 0.00 0.00 2.74; H2 -0.34 -0.85 2.12; H3 -0.60 0.03 3.66; H4 1.06 -0.18 3.01; N5 -0.15 1.26 2.00; C6 0.25 2.40 2.83; H7 0.07 3.34 2.30; H8 -0.36 2.41 3.76; H9 1.31 2.35 3.11; Si10 -2.66 1.65 1.30; H11 -3.06 0.73 2.41; H12 -2.37 2.99 1.90; Si(s) 0.22 1.29 0.24; Rh(s) -2.01 0.92 -0.80; Rh(s) -4.59 1.94 -0.42"}}, "run_times": ["a search for a fragment's poses with the learned potential PET-MAD (108 atoms): 564 s on 16 vCPUs (AMD EPYC).", "a search for a step's saddles with the learned potential PET-MAD (108 atoms): 826 s on 16 vCPUs (AMD EPYC).", "rev-vdW-DF2 search for a saddle and its ends in our DFT code, with the learned potential PET-MAD choosing the steps, 2 runs (108 atoms): 997 to 1,528 s each on 16 vCPUs (AMD EPYC, Intel Xeon).", "rev-vdW-DF2 relaxation of a slab in our DFT code (96 atoms): 34 s on 16 vCPUs (AMD EPYC).", "rev-vdW-DF2 single point on a slab in our DFT code, with a search for lower electronic states, 3 runs (96 to 108 atoms): 30 to 1,640 s each on 16 vCPUs (AMD EPYC, Intel Xeon).", "r²SCAN+rVV10 single point on a slab in our DFT code, with a search for lower electronic states, 2 runs (96 to 108 atoms): 138 to 216 s each on 16 vCPUs (AMD EPYC, Intel Xeon).", "optB88-vdW single point on a slab in our DFT code, with a search for lower electronic states, 2 runs (96 to 108 atoms): 26 to 61 s each on 16 vCPUs (AMD EPYC, Intel Xeon).", "RPBE single point on a slab in our DFT code, with a search for lower electronic states, 2 runs (96 to 108 atoms): 19 to 40 s each on 16 vCPUs (AMD EPYC, Intel Xeon).", "searches for saddles and their ends with a learned potential, and not DFT (108 atoms): 11 s on one shared H100.", "rev-vdW-DF2 force constants of an adsorbate by finite differences in our DFT code, 2 runs (108 atoms): 691 to 757 s each on 16 vCPUs (AMD EPYC)."]}